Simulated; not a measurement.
{"formula": "GaSe2", "space_group": "P-1", "property": "band gap under pressure", "method": {"name": "r²SCAN+rVV10, from cells of slightly less and more volume with the shape and atoms relaxed, at 0 K", "program": "dft", "known_error": "In our tests of r²SCAN on nine mostly stiff crystals without moments, the gap's dE/d ln V was on average 1.0 eV from the measured one and its dE/dP 7 meV per GPa, though a soft crystal's error per GPa can be many times that."}, "notes": ["Its molecules, chains or layers are only weakly bound to one another, so the modulus, and any slope per GPa, is rough."], "caution": "The crystal's structure or ground state is in some doubt; see the notes after the results.", "structure": {"cell": {"a": 3.828, "b": 6.306, "c": 7.015, "alpha": 109.19, "beta": 90.65, "gamma": 91.36}, "sites": [["Ga", "2i", 0.2298, 0.3238, 0.3395], ["Se", "2i", 0.1189, 0.1734, -0.0078], ["Se", "2i", 0.2711, 0.7396, 0.4638]], "relaxed_in": "r²SCAN+rVV10", "starting_structure": "a calculated one from the Alexandria database"}, "values": {"gap_slope_with_pressure_meV_per_GPa": 111, "gap_slope_with_log_volume_eV": -1.66, "least_direct_gap_slope_with_log_volume_eV": -1.52, "hydrostatic_bulk_modulus_GPa": 15.1}, "ground_state": {"method": "r²SCAN+rVV10", "program": "dft", "energy_above_hull_meV_per_atom": 105, "band_gap_eV": 1.06, "magnetic_order": "none"}, "notes_on_the_results": {"notes": ["With 2% less and more volume (steps of 0.02 in ln V), and the shape and atoms relaxed, the pressure changes by +0.33 and −0.28 GPa, which is a bulk modulus of 15.1 GPa. Each 1% of volume changes a by 0.11%, b by 0.55% and c by 0.56%, and the angles too.", "The r²SCAN+rVV10 gap changes by +33 meV when squeezed and by −34 meV when stretched, so dE/d ln V is −1.66 eV and dE/dP is 110.5 meV per GPa.", "The least direct gap changes by +29 meV when squeezed and by −31 meV when stretched, so its dE/d ln V is −1.52 eV and its dE/dP is 100.8 meV per GPa.", "The remaining notes are on the crystal's structure and ground state.", "At its size, the gap in r²SCAN+rVV10 is typically 20 to 40% too narrow, by our tests, and can be under half the real one."]}, "run_times": {"this_property": ["r²SCAN+rVV10 relaxation in a fixed cell, 11 runs (6 atoms, 240 k-points): from 10 s (1 step) to 26 s (6 steps) on 16 vCPUs (AMD EPYC), summing to 2.9 min.", "r²SCAN+rVV10 single point with band energies, 3 runs (6 atoms): from 13 s to 16 s (both of those: 60 k-points, bands at 95 k-points) on 4 vCPUs (AMD EPYC), summing to 43 s.", "Together these used 50 vCPU-minutes."]}}